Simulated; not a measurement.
{"material": "amorphous SiO₂/largely crystalline HfO₂ with an oxide layer of 50% B and 50% Ca, at 10.9×10¹⁴ cations/cm²", "family": "thinner and thicker dipole layers between amorphous silica and largely crystalline hafnia", "design": {"dopant": "B", "codopant": "Ca", "share": 50, "cations": 12}, "added_cations_1e14_per_cm2": {"B": 5.44, "Ca": 5.44}, "method": "Learned potentials made this structure. NEP89 quenched the two films, and PET-MAD relaxed them, and then, with every mass set to 25 u, melted the middle of the stack at 5000 K, held it at 3200 K for 4.5 ps, cooled it to 1400 K in 9 ps and then to 100 K, and relaxed it. r²SCAN at 500 eV (PAW, Γ point, dipole correction) then relaxed it for up to 12 steps, towards 0.12 eV/Å. Atoms tagged 0 stayed where the potentials put them, and those tagged 2 moved as one body. The undoped stacks' and crystalline oxides' values were calculated beforehand in the DFT code, with the same PAW files. A threshold shift is the vacuum step of a blank, which is the same stack with a layer of HfO₂, less this stack's. The blank's layer has as many cations as this one. What HSE06 adds to the blank is taken from a blank with eight. No cell was tested for whether bonds still join the silica to the hafnia.", "check_against_measurements": "At this dose the method failed its check. With La, Al and Y, mean shifts from the blank were 0.37 V off, where predicting no shift gives 0.29, though the three came out in the measured order. From the stack with no layer, which wasn't the check's zero, they were 0.20 V off. The measured values were interpolated or scaled from other doses, and the other elements and quantities are unchecked at this one. No measured shift was compared for B. No measured shift was compared for Ca.", "limits": "There is no silicon channel, gate metal or fixed charge, and the layer was put at the interface by hand. The potentials have no explicit long-range electrostatics. PET-MAD's energies favour large dipoles more than r²SCAN's do, so it probably exaggerates differences between layers. The slab's free faces can set its gap. The melt's height is fixed by an assumed volume for each oxide, which the added thickness mostly repeats.", "note": "This is one small glass. Its step scatters from glass to glass by 0.6 to 1.2 V, depending on the layer, so only the mean of many is a prediction. A state's shares are as the DFT code divides it among the atoms, and another division would give other shares.", "zero_of_the_shifts": "The blank only adds HfO₂ to HfO₂, which should shift nothing, yet its vacuum step lies 0.41 ± 0.05 V from that of the stack with no layer, for an unknown cause. So the zero of these shifts is unsure by about that much, and those from the blank were mostly more negative than the measured ones.", "threshold_shift_of_all_cells_V": {"mean": -0.853, "standard_error": 0.074, "cells": 128, "mean_from_the_stack_with_no_layer": -0.443}, "r2SCAN": {"vacuum_step_hafnia_less_silica_eV": -1.31, "slab_gap_eV": 3.816, "highest_filled_state_shares": {"O": 0.95, "Si": 0.04, "Hf": 0.0, "Ca": 0.01, "B": 0.0}, "lowest_empty_state_shares": {"O": 0.4, "Si": 0.0, "Hf": 0.6, "Ca": 0.0, "B": 0.0}, "threshold_shift_V": -0.714, "largest_force_left_eV_per_angstrom": 0.075, "dopants": {"B": {"effective_coordination_number": 2.94, "oxygen_bond_angstrom": 1.37, "share_of_its_oxygens_on_Si": 0.41, "share_of_its_oxygens_on_Hf": 0.41}, "Ca": {"effective_coordination_number": 4.57, "oxygen_bond_angstrom": 2.352, "share_of_its_oxygens_on_Si": 0.75, "share_of_its_oxygens_on_Hf": 0.25}}, "Si_O_Si_bridges": 39, "oxygens_on_one_Si": 18, "O_O_bonds": 0}, "structure_from_the_learned_potentials": {"cell_angstrom": [10.5, 10.5, 30.0], "elements": "O Si Si Si O O O Si O O O O O O O Si O O Si Si O O Si O O Si O O Si O Si O Si O Si O O O Si O O O O O Si Si O O O Si O O O O Si O O Si O O O O O Si O Si O Si Si Si O O O O O Hf O Hf O O Hf Hf Hf Hf Hf O O O Hf O O O O Hf O Hf O O O O O O O O O O O O O Hf O Hf Hf O Hf Hf O O O O Hf Hf O O O Hf O O Hf O Hf Hf Hf O O O Hf O O O O Hf O O Ca O O O Ca O Ca B B O B B O O O Ca O Ca O O O Ca B O B O O", "tags": "111010100110101011000100100011101000011111101111011010101000010100111010111121111111212121222221221212221222122122211111211122211122221122122121111111111111111111111111111", "positions_angstrom": [[10.002, 8.971, 15.823], [7.086, 9.198, 10.624], [4.89, 8.165, 12.545], [6.634, 8.382, 7.621], [5.836, 1.712, 12.961], [3.826, 2.789, 8.936], [9.667, 2.583, 10.037], [9.465, 2.589, 8.388], [0.504, 2.255, 7.925], [10.426, 4.169, 16.631], [3.358, 8.397, 12.243], [0.215, 10.23, 7.882], [5.835, 8.374, 11.285], [9.564, 5.928, 6.201], [6.869, 0.272, 10.971], [0.152, 10.073, 6.247], [2.588, 4.933, 16.471], [1.029, 7.432, 11.141], [8.408, 1.641, 5.952], [4.251, 2.934, 7.396], [5.741, 6.997, 7.622], [1.104, 9.605, 12.624], [5.97, 5.375, 7.543], [7.142, 5.053, 6.48], [6.863, 5.628, 11.328], [5.689, 0.572, 6.214], [8.088, 7.968, 7.077], [10.138, 7.206, 8.512], [0.61, 2.319, 10.816], [0.499, 6.361, 15.539], [6.081, 4.386, 10.513], [8.391, 1.663, 7.586], [3.415, 3.036, 10.511], [6.766, 9.087, 9.063], [2.854, 0.858, 6.259], [1.548, 0.157, 5.587], [4.211, 0.313, 5.544], [1.048, 0.84, 10.113], [1.714, 8.172, 12.384], [5.461, 9.08, 13.769], [4.484, 4.29, 10.851], [9.921, 0.986, 14.648], [3.43, 1.826, 11.513], [4.683, 4.481, 7.097], [9.154, 10.302, 15.547], [6.906, 8.66, 14.413], [8.521, 8.561, 10.927], [1.746, 3.432, 10.476], [3.076, 2.492, 6.334], [5.309, 2.455, 14.309], [3.838, 4.249, 18.922], [6.43, 4.784, 8.979], [9.992, 6.216, 13.354], [9.149, 4.119, 7.992], [6.704, 6.096, 12.895], [2.651, 0.53, 7.87], [4.867, 10.181, 16.473], [9.586, 7.378, 6.978], [9.504, 0.503, 5.553], [8.792, 3.213, 5.553], [6.974, 1.133, 5.363], [6.788, 2.966, 10.85], [6.045, 9.573, 6.708], [6.932, 1.644, 11.807], [5.433, 1.809, 7.25], [8.686, 4.574, 6.498], [0.403, 2.143, 12.436], [9.575, 2.025, 13.458], [1.059, 5.325, 16.705], [1.196, 0.878, 8.503], [8.4, 1.606, 12.478], [10.424, 8.464, 6.081], [8.385, 10.188, 20.417], [4.212, 1.394, 14.904], [1.728, 2.55, 21.013], [7.001, 6.595, 19.568], [10.191, 1.242, 22.822], [3.227, 8.412, 20.432], [8.589, 6.448, 18.435], [3.829, 1.622, 18.566], [2.9, 4.49, 20.679], [10.389, 3.2, 20.303], [10.421, 9.665, 20.541], [6.424, 9.662, 20.548], [6.691, 5.022, 24.21], [6.714, 4.464, 19.979], [4.942, 8.974, 24.575], [4.562, 2.613, 20.948], [4.942, 7.606, 23.104], [1.228, 7.758, 21.008], [3.186, 3.771, 22.624], [6.69, 6.489, 22.816], [10.194, 3.771, 22.627], [10.19, 5.02, 24.213], [3.188, 1.242, 22.819], [5.252, 8.414, 17.217], [4.938, 3.724, 24.575], [1.443, 8.97, 24.576], [9.177, 2.963, 18.315], [10.19, 6.49, 22.82], [3.871, 7.228, 16.256], [1.443, 3.723, 24.587], [1.44, 0.913, 24.637], [8.44, 0.916, 24.636], [0.998, 5.017, 20.522], [8.437, 6.168, 24.634], [6.698, 3.769, 22.627], [4.942, 0.914, 24.629], [8.463, 7.435, 20.907], [4.941, 2.355, 23.104], [6.698, 9.018, 22.621], [8.471, 1.088, 18.831], [1.44, 7.605, 23.102], [1.439, 6.167, 24.634], [8.441, 7.607, 23.102], [10.21, 6.624, 19.816], [4.498, 10.212, 20.615], [6.571, 8.618, 18.857], [10.3, 8.507, 19.014], [3.462, 8.329, 18.443], [10.191, 10.267, 24.208], [3.159, 1.163, 20.285], [1.917, 10.093, 20.275], [0.947, 3.313, 18.554], [3.192, 6.491, 22.82], [6.693, 10.27, 24.206], [10.193, 9.019, 22.62], [8.311, 2.709, 20.824], [5.368, 2.804, 18.999], [5.231, 7.802, 20.971], [1.44, 2.358, 23.111], [8.443, 2.359, 23.109], [3.19, 10.266, 24.206], [8.446, 3.725, 24.586], [9.012, 4.854, 20.42], [6.519, 1.091, 19.326], [3.19, 5.019, 24.211], [6.694, 1.241, 22.817], [6.687, 2.547, 15.22], [4.942, 6.167, 24.637], [8.444, 8.973, 24.577], [3.523, 6.105, 18.025], [3.19, 9.018, 22.619], [5.131, 6.578, 13.053], [10.481, 8.97, 9.916], [10.292, 1.109, 19.808], [1.103, 6.278, 18.037], [7.885, 4.447, 15.849], [2.465, 0.735, 13.254], [6.382, 3.388, 17.41], [1.654, 8.605, 16.482], [3.928, 0.241, 15.652], [8.182, 4.218, 14.5], [9.246, 3.484, 14.082], [7.912, 4.024, 20.469], [0.498, 6.534, 14.113], [6.761, 7.964, 15.87], [5.514, 6.397, 18.174], [7.343, 4.825, 13.615], [8.8, 6.951, 16.291], [4.634, 3.864, 14.132], [3.578, 5.678, 14.555], [3.25, 6.354, 20.077], [7.489, 7.43, 13.44], [2.71, 10.214, 15.41], [9.521, 6.444, 11.121], [10.361, 3.408, 17.768], [8.656, 0.409, 16.985], [6.959, 3.459, 16.222], [1.716, 7.122, 13.719], [7.889, 9.912, 14.543]]}, "structure_after_r2SCAN": {"cell_angstrom": [10.5, 10.5, 30.0], "elements": "O Si Si Si O O O Si O O O O O O O Si O O Si Si O O Si O O Si O O Si O Si O Si O Si O O O Si O O O O O Si Si O O O Si O O O O Si O O Si O O O O O Si O Si O Si Si Si O O O O O Hf O Hf O O Hf Hf Hf Hf Hf O O O Hf O O O O Hf O Hf O O O O O O O O O O O O O Hf O Hf Hf O Hf Hf O O O O Hf Hf O O O Hf O O Hf O Hf Hf Hf O O O Hf O O O O Hf O O Ca O O O Ca O Ca B B O B B O O O Ca O Ca O O O Ca B O B O O", "tags": "111010100110101011000100100011101000011111101111011010101000010100111010111121111111212121222221221212221222122122211111211122211122221122122121111111111111111111111111111", "positions_angstrom": [[9.939, 8.688, 15.708], [7.151, 9.023, 10.612], [4.968, 7.83, 12.45], [6.634, 8.382, 7.621], [5.827, 1.618, 12.863], [3.826, 2.789, 8.936], [9.695, 2.624, 10.038], [9.465, 2.589, 8.388], [0.504, 2.255, 7.925], [10.218, 4.053, 16.57], [3.447, 8.006, 12.091], [0.215, 10.23, 7.882], [5.962, 8.087, 11.24], [9.564, 5.928, 6.201], [6.88, 0.062, 11.047], [0.152, 10.073, 6.247], [2.45, 4.69, 16.334], [1.15, 7.132, 10.863], [8.408, 1.641, 5.952], [4.251, 2.934, 7.396], [5.741, 6.997, 7.622], [1.211, 9.306, 12.237], [5.97, 5.375, 7.543], [7.142, 5.053, 6.48], [7.005, 5.405, 11.294], [5.689, 0.572, 6.214], [8.088, 7.968, 7.077], [10.138, 7.206, 8.512], [0.628, 2.314, 10.826], [0.372, 6.031, 15.224], [6.13, 4.24, 10.476], [8.391, 1.663, 7.586], [3.431, 2.972, 10.521], [6.766, 9.087, 9.063], [2.854, 0.858, 6.259], [1.548, 0.157, 5.587], [4.211, 0.313, 5.544], [1.04, 0.845, 10.107], [1.803, 7.827, 12.139], [5.458, 8.754, 13.7], [4.549, 4.17, 10.896], [9.927, 0.667, 14.494], [3.388, 1.716, 11.465], [4.683, 4.481, 7.097], [9.122, 10.034, 15.424], [6.888, 8.391, 14.389], [8.595, 8.398, 10.859], [1.772, 3.426, 10.518], [3.076, 2.492, 6.334], [5.218, 2.196, 14.246], [3.681, 4.0, 18.839], [6.43, 4.784, 8.979], [10.014, 5.85, 12.946], [9.149, 4.119, 7.992], [6.827, 5.813, 12.866], [2.651, 0.53, 7.87], [4.726, 9.911, 16.365], [9.586, 7.378, 6.978], [9.504, 0.503, 5.553], [8.792, 3.213, 5.553], [6.974, 1.133, 5.363], [6.787, 2.764, 10.692], [6.045, 9.573, 6.708], [6.936, 1.503, 11.739], [5.433, 1.809, 7.25], [8.686, 4.574, 6.498], [0.409, 2.04, 12.431], [9.571, 1.825, 13.42], [0.925, 5.132, 16.496], [1.196, 0.878, 8.503], [8.415, 1.52, 12.384], [10.424, 8.464, 6.081], [8.277, 9.959, 20.312], [4.148, 1.041, 14.697], [1.617, 2.333, 20.908], [6.891, 6.348, 19.472], [10.086, 1.009, 22.72], [3.116, 8.177, 20.322], [8.468, 6.234, 18.332], [3.705, 1.368, 18.48], [2.786, 4.287, 20.59], [10.279, 2.957, 20.195], [10.309, 9.436, 20.444], [6.319, 9.43, 20.456], [6.586, 4.788, 24.108], [6.602, 4.216, 19.879], [4.837, 8.74, 24.473], [4.461, 2.369, 20.853], [4.837, 7.372, 23.002], [1.108, 7.524, 20.899], [3.082, 3.537, 22.522], [6.586, 6.255, 22.714], [10.089, 3.537, 22.525], [10.085, 4.786, 24.111], [3.084, 1.008, 22.717], [5.148, 8.172, 17.142], [4.833, 3.49, 24.473], [1.338, 8.736, 24.474], [8.982, 2.72, 18.173], [10.085, 6.256, 22.718], [3.821, 6.956, 16.164], [1.338, 3.49, 24.485], [1.335, 0.679, 24.535], [8.336, 0.683, 24.534], [0.889, 4.798, 20.37], [8.332, 5.934, 24.532], [6.593, 3.535, 22.525], [4.837, 0.681, 24.527], [8.378, 7.196, 20.801], [4.836, 2.122, 23.001], [6.593, 8.785, 22.519], [8.382, 0.825, 18.696], [1.335, 7.371, 23.0], [1.335, 5.933, 24.532], [8.336, 7.373, 23.0], [10.1, 6.4, 19.686], [4.396, 9.976, 20.507], [6.46, 8.386, 18.779], [10.21, 8.303, 18.899], [3.329, 8.107, 18.333], [10.086, 10.033, 24.105], [3.049, 0.925, 20.205], [1.807, 9.861, 20.197], [0.757, 3.1, 18.423], [3.088, 6.257, 22.718], [6.588, 10.036, 24.104], [10.088, 8.786, 22.518], [8.206, 2.475, 20.731], [5.24, 2.556, 18.902], [5.119, 7.559, 20.876], [1.335, 2.124, 23.009], [8.338, 2.126, 23.007], [3.085, 10.033, 24.104], [8.341, 3.491, 24.484], [8.904, 4.614, 20.287], [6.425, 0.876, 19.177], [3.085, 4.785, 24.109], [6.589, 1.007, 22.714], [6.56, 2.275, 15.212], [4.838, 5.933, 24.535], [8.339, 8.74, 24.475], [3.409, 5.838, 17.902], [3.085, 8.785, 22.517], [5.236, 6.266, 12.985], [10.599, 8.953, 10.052], [10.189, 0.878, 19.679], [0.967, 6.142, 17.797], [7.712, 4.226, 15.799], [2.396, 0.488, 13.11], [6.062, 3.31, 17.28], [1.529, 8.448, 16.561], [3.809, -0.06, 15.498], [8.114, 3.909, 14.499], [9.22, 3.18, 14.222], [7.804, 3.78, 20.358], [0.437, 6.208, 13.787], [6.725, 7.765, 15.872], [5.382, 6.172, 18.121], [7.341, 4.456, 13.524], [8.74, 6.657, 16.179], [4.506, 3.592, 14.168], [3.523, 5.454, 14.432], [3.125, 6.133, 19.955], [7.56, 7.114, 13.541], [2.582, 9.929, 15.264], [9.643, 6.18, 10.624], [10.157, 3.229, 17.66], [8.64, 0.168, 16.849], [6.746, 3.272, 16.149], [1.676, 6.824, 13.479], [7.836, 9.676, 14.446]]}, "run_times": ["melt and quench of 2 cells with the learned potential PET-MAD, 64 runs (171 atoms): 2,069 to 6,524 s each on 4 vCPUs (AMD EPYC, Intel Xeon).", "r²SCAN relaxation, 128 runs (171 atoms): 123 to 849 s each on 16 vCPUs (AMD EPYC, Intel Xeon).", "HSE06 single point, 4 runs (171 atoms): 473 to 707 s each on 16 vCPUs (AMD EPYC)."]}